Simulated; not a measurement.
{"formula": "Y3Zr2Sb3", "space_group": "P6_3/mcm", "property": "optical response and colour of a metal", "method": {"name": "r²SCAN+rVV10", "program": "dft", "known_error": "In our tests on 21 metals, its reflectance near 633 nm missed the measured one by 4 percentage points in the median, but by 19 to 28 in copper, TiN and AuAl₂, and in an earlier test by 38 in VN."}, "notes": ["The spectrum is that of independent particles, without local fields or spin–orbit coupling. The free electrons' damping isn't calculated, but taken as 0.1 eV. The transitions between bands are smeared by 0.1 eV, and their lifetimes, which would smooth peaks and dips, are left out.", "A reflectance is a flat surface's at normal incidence, and the colour is that of its mirror reflection in daylight. They and ε are means over polarisations. The film is free-standing and has that mean ε, and the sunlight is AM1.5G. The sphere is far smaller than the wavelength, and a value for a range is a mean over photon energy.", "The lowest plasmon is taken as the first energy at which ε₁ rises through zero with an ε₂ under 2, or under 5 if that zero is sharp. The strongest peak of energy loss can lie far higher. Over 8 eV ε₁ often grazes zero, so the plasmon can be many eV wide, and another zero could have counted. Its energy hasn't been tested against measurement."], "structure": {"cell": {"a": 8.786, "c": 5.985}, "sites": [["Y", "6g", 0.2518, 0, 0.25], ["Zr", "4d", "1/3", "2/3", 0], ["Sb", "6g", 0.6082, 0, 0.25]], "relaxed_in": "r²SCAN+rVV10", "starting_structure": "a calculated one from the Alexandria database"}, "values": {"unscreened_plasma_energy_of_free_electrons_eV": 3.04, "least_unscreened_plasma_energy_over_polarisations_eV": 2.68, "polarisation_of_plasmon_and_onset": "along c", "lowest_plasmon_eV": 15.92, "interband_onset_eV": null, "reflectance_percent": {"450 nm": 38, "550 nm": 41, "633 nm": 45, "650 nm": 46}, "permittivity_at_633_nm": {"ε1": 2.2, "ε2": 14}, "interband_ε2": {"0.5 eV": 36, "0.75 eV": 24, "1 eV": 23, "1.25 eV": 22, "1.5 eV": 19, "2 eV": 14, "3 eV": 10, "5 eV": 11}, "colour_CIELAB": {"L*": 71, "a*": 1, "b*": 5, "C*": 5}, "sunlight_absorbed_by_an_opaque_piece_percent": 51, "daylight_through_a_10_nm_film_percent": 35, "width_of_hyperbolic_range_eV": 0.0, "absorption_of_a_small_sphere_in_water_um2_per_um3": {"400 to 700 nm": 17, "700 to 1350 nm": 6.9}, "mean_interband_ε2_from_800_to_2500_nm": 23}, "ground_state": {"method": "r²SCAN+rVV10", "program": "dft", "energy_above_hull_meV_per_atom": 31, "magnetic_order": "none"}, "notes_on_the_results": {"notes": ["The free electrons' plasma energy is 3.04 eV (2.7 across c and 3.7 along c). The plasmon is given for light polarised along c, where the crystal conducts best. That polarisation's ε₁ first rises through zero at 1.03 eV, but with an ε₂ of 13 that is too damped to count as a plasmon. The lowest zero that is sharp, or has little loss, is the plasmon at 15.92 eV.", "For light polarised along c, the ε₂ of the transitions between bands is already over 1 at 0.3 eV, the lowest energy that is looked at, so no onset is given. A clear window, in which it stays under 1 just above the plasmon, is looked for only where the plasmon lies under 5 eV.", "At 633 nm, depending on the polarisation, it reflects 47% across c and 42% along c, a contrast of 5 points.", "The absorption of a small sphere of it in water has no strong, clear peak between 0.5 and 5 eV, but rises to 41 μm² per μm³ by 5 eV. The sphere's plasmon needs ε₁ near −3.5 and a small ε₂.", "From 4.19 eV to 5.56 eV, ε₁ is negative for one polarisation and positive for another, and that is the widest of several such stretches. But to count as hyperbolic it has to be larger in size than ε₂ in both, and no such range is 0.05 eV wide. Within that stretch it comes nearest at 5.32 eV, where ε is 1.7 + 10i across c and −2.4 + 9.5i along c."]}, "run_times": {"this_property": ["r²SCAN+rVV10 single point with independent-particle optics (16 atoms, 200 k-points, 264 bands, k·p interpolation between the k-points): 2.6 min on 4 vCPUs (AMD EPYC)."]}}